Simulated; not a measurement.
{"formula": "VO2", "space_group": "C2/m", "property": "relaxed structure and formation energy", "method": {"name": "r²SCAN+U (U = 1 eV on V)", "program": "dft", "known_error": "On oxides and halides with a U in our tests, it missed measured formation enthalpies by 0.03 eV per atom and volumes by 1% on average. Its competing phases and elements may have used any of our builds. Put on one zero, their energies agreed within 0.13 meV per atom in nine of ten, but about one magnetic run in fifty ended in another state."}, "notes": ["A learned potential took the relaxation's first steps, and DFT finished it. No distortion of lower symmetry was looked for, except any that an order of spins or orbitals brings, so the crystal may be unstable against one.", "The hull is built from a list of measured and predicted phases of these elements, in the same method. Most of those were relaxed by a learned potential and then loosely by DFT, which in a few left the potential's cell as it was.", "The energies of the metals with a U, and of O₂, F₂ and Cl₂, each have a shift that is fitted to measured formation enthalpies.", "A label such as O1 counts that element's sites, in the structure's order.", "A crystal with this formula and space group has been made, but this one began from another, predicted structure, and needn't have the same arrangement of atoms.", "The formation energy is relative to V's fitted energy and O₂'s fitted energy.", "In our tests on six oxides and oxyhalides of Ti or V with one d electron, the gap in r²SCAN with a U was 0.1 to 0.7 eV too narrow in three, but about 0.8 too wide in the three whose measured gaps are only 0.1 to 0.2 eV.", "r²SCAN+U can choose the wrong magnetic order, or give one to a crystal that really has none.", "A U can give moments to a compound with one d electron that really has none, as it does the metal SrVO₃, and VO₂, whose ions really pair."], "caution": "Some of these results are doubtful; see the notes after them.", "structure": {"cell": {"a": 10.151, "b": 3.831, "c": 3.633, "beta": 109.94}, "sites": [["V", "4i", 0.1346, 0, 0.3434], ["O", "4i", 0.0869, 0, 0.8354], ["O", "4i", 0.3286, 0, 0.5717]], "relaxed_in": "r²SCAN+U (U = 1 eV on V)", "before_relaxation": {"source": "a calculated one from the Alexandria database", "space_group": "C2/m", "cell": {"a": 10.314, "b": 3.897, "c": 3.689, "beta": 110.14}, "sites": [["V", "4i", 0.1336, 0, 0.3526], ["O", "4i", 0.0867, 0, 0.835], ["O", "4i", 0.329, 0, 0.5722]]}}, "values": {"formation_energy_eV_per_atom": -2.447, "energy_above_hull_meV_per_atom": 18, "band_gap_eV": 0.53, "gap_is_direct": false, "least_direct_gap_eV": 1.08, "density_g_per_cm3": 4.15, "volume_Å3_per_atom": 11.07, "magnetic_order": "ferromagnetic", "kind_of_order_is_decided_in_this_method": true, "net_moment_μB_per_formula_unit": 1.0, "dimensions_of_bonding": 3, "is_polar": false, "nearest_neighbours_Å": {"V–O": 1.74}, "neighbours": {"V": "6 O at 1.74 to 2.12 Å", "O1": "3 V (1 at 1.74, 1 at 2.00 and 1 at 2.12 Å)", "O2": "3 V (1 at 1.86 and 2 at 1.96 Å)"}, "shortest_distances_of_other_pairs_Å": {"V–V": 2.94}, "lowest_mixture_of_other_formulas": [{"formula": "V8O15", "space_group": "P-1", "share_of_atoms": 0.548, "formation_energy_eV_per_atom": -2.483, "structure_is_from": "the Materials Project"}, {"formula": "V6O13", "space_group": "C2/m", "share_of_atoms": 0.452, "formation_energy_eV_per_atom": -2.405, "structure_is_from": "the Materials Project"}], "energy_above_that_mixture_meV_per_atom": 0}, "measured": ["Measured on VO2 (phase not stated): band gap 0.6 eV (insulating phase).", "Measured on V2O4 (P21/c): density 4.65 g/cm³.", "Measured on V2O4 (P21/c): formation enthalpy -344 kcal/mol (298 K).", "Measured on VO2 (II): formation enthalpy -721 kJ/mol (298 K).", "Measured on V2O4 (P21/c): formation enthalpy -342 kcal/mol (298 K).", "Measured on VO2 (phase not stated): optical gap 0.6 eV (semiconducting low-temperature phase, approximate, gradual absorption edge, optical absorption).", "Measured on VO2 (P21/c): optical gap 0.6 eV (threshold of d-d transitions, optical absorption).", "Measured on VO2 (P21/c): volume 9.84 Å³/atom (diffraction).", "Measured on VO2 (P21/c): volume 9.79 Å³/atom (diffraction)."], "notes_on_the_results": {"notes": ["Through its 6 O, V shares edges with 4 V, and corners with 4 V (V–O–V 152 to 157°).", "The crystal lies 18 meV per atom above another structure of this formula, one from our own calculations in space group P2_1/c. That structure has a formation energy of −2.465 eV per atom and 9.8 Å³ per atom, and is listed with 12 atoms in its primitive cell. On its own mesh of k-points, that structure's gap is 0.6 eV in r²SCAN+U (a full calculation may find another magnetic order, and a gap that differs by about 1 eV).", "Another structure of this formula, a measured one (COD 3000344) in space group P2_1/c, lies 9 meV per atom below the crystal.", "The gap depends on the magnetic order: on the k-points of the final runs in r²SCAN+U, an order with opposed spins at +10.1 meV per V has a gap about 0.5 eV wider than the given order's.", "Occupations of the d shells' natural orbitals, out of 1 for each spin, with U = 1 eV on V: V, majority 0.95, 0.35, 0.30 × 2, 0.25 and minority 0.29, 0.27, 0.18 × 2, 0.09.", "The electrons with a U may settle in several states, and this is the lowest that a search found in this cell.", "The band gap is indirect, from the zone-boundary point k = (1, 0, −0.5) to a point near k = (1, 0.1, 0). Both edges of the gap belong to the majority spin. The least direct gap within one spin lies at a point near k = (0.69, 0, −0.36). Here k is in the reciprocal axes of the conventional cell."]}, "run_times": {"relaxation_and_ground_state": ["The learned potential PET-OMat, first guess at the structure, which DFT may not use (6 atoms): 10 s on 4 vCPUs (AMD EPYC).", "r²SCAN+U single point, 16 runs: from 4 s (6 atoms, 75 k-points, spin-polarised, light settings) to 18 s (6 atoms, 576 k-points, spin-polarised) on 4 vCPUs (AMD EPYC), summing to 2.8 min.", "r²SCAN+U single point, 7 runs (spin-polarised): from 6 s (12 atoms, 144 k-points, light settings) to 14 s (24 atoms, 144 k-points) on 16 vCPUs (AMD EPYC), summing to 59 s.", "r²SCAN+U search for the lowest filling of the orbitals, 2 runs (6 atoms, 32 k-points, spin-polarised, light settings): 4 to 6 s each on 4 vCPUs (AMD EPYC).", "r²SCAN+U relaxation, 3 runs (spin-polarised, 8 steps): from 9 s (12 atoms, 72 k-points) to 22 s (24 atoms, 80 k-points) on 16 vCPUs (AMD EPYC), summing to 41 s.", "r²SCAN+U single point with band energies (6 atoms, 576 k-points, bands at 434 k-points, spin-polarised): 13 s on 16 vCPUs (AMD EPYC).", "r²SCAN+U single point with band energies, 2 runs (6 atoms, 576 k-points, spin-polarised): 13 s (bands at 24 k-points) and 15 s (bands at 10 k-points) on 4 vCPUs (AMD EPYC).", "Together these used 44 vCPU-minutes."]}}